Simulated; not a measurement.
{"what": "Modifying a surface, as before an etch: added N, on bare Ag(100)", "coverage": "4 N atoms in the cell, which is 3.0 per nm², or 1/4 for each (1×1) cell of the unreconstructed face", "series": "The coverage changes, through 1, 4, 8, 12, 16 and 24 in the cell.", "method": "Plane-wave PAW DFT in our DFT code, with a smooth cutoff centred on 570 eV, a Γ-centred 3×3 mesh, a dipole correction, and Gaussian smearing of 0.2 eV, extrapolated to zero. Slabs and gases were relaxed in r²SCAN+rVV10. RPBE and rev-vdW-DF2 are single points on the r²SCAN+rVV10 structures and lattice, and of those only rev-vdW-DF2 has dispersion. The cell keeps the untreated lattice, so a modified layer can be strained. Energies have no zero-point, thermal or spin–orbit terms, and none is a barrier. Each slab's energy had a search for lower electronic states, spin-polarised ones included. Each gas is the lowest of a few shapes, in each functional's own lowest spin, which needn't be the measured ground state.", "starting_surface": "Ag₈₀, over 132.9 Å². The slab was cut from the bulk crystal, with 5 atomic layers. The lowest 2 are held at the bulk's places.", "search": "Basin hopping with short anneals, on the learned potentials PET-MAD-XS and PET-MAD-S (1.6), which have no spin, tried 8,000 structures, with the added atoms on the surface, in its bonds and beneath it. From the lowest, 200 more were tried on another learned potential. In at least one round the lowest there didn't count, as part of its layer had come off or stood too high. The lowest structures on like materials and with other added elements were also tried here, first on a learned potential. The surface's own atoms could move, but none was added or lost. A structure didn't count if a molecule had come off, if two like added atoms had bonded, if one lay among the held atoms, or if it stood over 6 Å above the starting top. DFT calculated 12 of them and relaxed 7, with PET-MAD-S choosing the optimiser's steps. DFT ranked them without spin, apart from the few that had a search for lower states. The lowest in this cell needn't be the real surface's form, nor one that it can reach.", "known_errors": "This kind's check against measurements passed for structures, and missed for energies and levels. In r²SCAN+rVV10, 25 bond lengths of adatoms on metals, Si and Ge were off by a mean 1.3% (0.03 Å), and the commonest site was right in all 30 layers, though for I on Ni(100) the lowest structure was a rebuilt one, and not the measured overlayer. It overbound H, O, Cl and I on metals by a mean 12% of the bond to the free atom (0.41 eV in 14 cases, against a mark of 8%), and by 28% in the four with a halogen. On those 14, rev-vdW-DF2 erred by 12% and RPBE by 5%. They take the lowest calculated coverage, which can be below the measured one. In r²SCAN+rVV10, eight changes of a work function, ionisation energy or electron affinity were off by a mean 38% (0.51 eV, against a mark of 25%), and 11 of 12 measured signs were right. The largest error was 87% (2.6 eV), for O on diamond, where the search found a rebuilt layer that the real surface needn't have. Against nine measured enthalpies of reactions among main-group gases, the bare electronic energies were off by a mean 2% (0.16 eV) in r²SCAN+rVV10, 8% in RPBE, 5% in rev-vdW-DF2 and 2% in HSE06. Against four of tungsten's fluorides, which also lack spin–orbit coupling, r²SCAN+rVV10 overbound by a mean 7% (0.9 eV). Removal energies haven't been checked against measurements, and aren't etch rates. They can jump by several eV between coverages, with how well the hole heals. Of about 1,600 whose remaining atoms another calculation also reached, a fifth were over 10% lower with the rest in its lowest known form. RPBE's removal energies can be far below the others'. In one test each on Si, TiN and HfO₂, relaxing the slabs in RPBE at its own volume raised them by 1, 5 and 19% (up to 0.65 eV), which closed under a fifth of that difference. A second search, twice as hard and from another seed, ended over 0.05 eV a cell above or below the first in 3 of 78 plain overlayers, and in 33 of 76 rebuilt layers. Those 33 differed by a median 3% of the mean reaction energy (0.04 eV), and four by over 10%. On the same structures and one k-point, VASP differed from our DFT code by a mean 0.7% in both 173 reaction energies (0.01 eV) and 100 removal energies (0.03 eV).", "lowest_structure_in_r²SCAN+rVV10": "The added atoms lie on the surface, and break none of its back bonds.", "reaction_energies_eV (negative is downhill)": [{"reaction": "1/2 N₂(g) → N(surface)", "mean_from_the_starting_surface": {"r²SCAN+rVV10": 1.99, "RPBE": 2.57, "rev-vdW-DF2": 2.09}, "methods_on_its_sign": "they agree", "mean_from_1_to_4_in_the_cell": {"r²SCAN+rVV10": 1.9, "RPBE": 2.46, "rev-vdW-DF2": 2.0}}, {"reaction": "N(g) → N(surface)", "mean_from_the_starting_surface": {"r²SCAN+rVV10": -2.8, "RPBE": -2.49, "rev-vdW-DF2": -3.07}, "methods_on_its_sign": "they agree"}, {"reaction": "NH₃(g) → N(surface) + 3/2 H₂(g)", "mean_from_the_starting_surface": {"r²SCAN+rVV10": 2.99, "RPBE": 3.37, "rev-vdW-DF2": 2.93}, "methods_on_its_sign": "they agree"}], "taking_off_an_atom": {"about": "The energy to take one atom of the surface into the gas, alone or with ligands from within 5 Å. PET-MAD-S ranked up to 12 unlike atoms that have enough within that reach, mostly with only their own and the nearest others, and DFT relaxed what the easiest of those left behind. That had no further search, so each value is an upper bound on its reaction's energy in this cell. A lone atom was taken from a modified site. Bonds and moves are net changes, since a like atom can drop into the hole. Only these products were tried.", "from_this_surface": [{"leaves_as": "Ag(g)", "its_unpaired_electrons_in_r²SCAN+rVV10": 1, "energy_eV": {"r²SCAN+rVV10": 3.83, "RPBE": 2.32, "rev-vdW-DF2": 3.28}, "methods_on_the_sign": "they agree", "bonds_cut": {"Ag–Ag": 8, "Ag–N": 1}, "atoms_tried": 3, "largest_move_of_the_rest_Å": 0.15}], "from_the_starting_surface": [{"leaves_as": "Ag(g)", "its_unpaired_electrons_in_r²SCAN+rVV10": 1, "energy_eV": {"r²SCAN+rVV10": 3.69, "RPBE": 2.36, "rev-vdW-DF2": 3.23}, "methods_on_the_sign": "they agree", "bonds_cut": {"Ag–Ag": 8}, "atoms_tried": 1, "largest_move_of_the_rest_Å": 0.04}]}, "the_modified_layer": {"about": "All in r²SCAN+rVV10, as means over each group. For the surface's own atoms, two numbers are the values before and after the modification. Bonds are judged by distance. A back bond joins two of the starting surface's atoms, other than H and terminal groups, and counts as broken once it's 25% longer or another atom has gone into it. ICOHP (more negative for a stronger covalent bond, and not a bond energy) and the bond order ICOBI come from our DFT code's own, still provisional projection, and compare only between bonds of the same elements. Bader's charges are left out where their basins are in doubt. Löwdin's depend on the projection, and show only trends.", "added_atoms": [{"atoms": "4 N, bonded to 5 Ag", "height_over_those_Å": 0.61, "Bader_charge_e": -1.03, "Löwdin_charge_e": -1.18, "N–Ag": {"length_Å": 2.164, "range_Å": [2.07, 2.34], "ICOHP_eV": -2.17, "ICOBI": 0.33}}], "lowest_and_highest_added_atom_over_the_starting_top_Å": [0.34, 0.36], "mean_distance_to_the_nearest_like_added_atom_Å": {"N": 4.15}, "the_surface's_atoms": [{"atoms": "12 Ag, bonded to 1 N of the added atoms", "rise_Å": 0.06, "Bader_charge_e": [-0.01, 0.17], "change_of_Löwdin_charge_e": 0.21, "back_bonds_an_atom": {"before": 9.3, "kept": 9.3}, "kept_back_bonds": {"to": "Ag", "length_Å": [2.872, 2.913], "ICOHP_eV": [-0.63, -0.54], "ICOBI": [0.096, 0.08]}}, {"atoms": "4 Ag, bonded to 2 N of the added atoms", "rise_Å": 0.27, "Bader_charge_e": [-0.02, 0.43], "change_of_Löwdin_charge_e": 0.5, "back_bonds_an_atom": {"before": 8.0, "kept": 8.0}, "kept_back_bonds": {"to": "Ag", "length_Å": [2.87, 3.0], "ICOHP_eV": [-0.65, -0.32], "ICOBI": [0.105, 0.044]}}], "broken_back_bonds_in_the_cell": 0}, "levels_eV": {"work_function_before_and_after": {"r²SCAN+rVV10": [4.28, 4.62], "RPBE": [4.05, 4.35], "rev-vdW-DF2": [4.53, 4.84]}, "its_change": {"r²SCAN+rVV10": 0.34, "RPBE": 0.31, "rev-vdW-DF2": 0.31}}, "other_structures": {"others_that_r²SCAN+rVV10_relaxed_to_within_0.01_to_0.2_eV_a_cell": 3, "some_with_other_sites_or_bonds (which needn't be the next lowest)": [{"r²SCAN+rVV10_energy_above_this_one_eV_a_cell": 0.23, "added_atoms": "4 N bonded to 5 Ag. Broken bonds of the surface's own: 8. New ones: 8."}]}, "structure": {"about": "Relaxed in r²SCAN+rVV10, in Cartesian Å, and without its 48 deepest atoms.", "cell": [[11.53, 0.0, 0.0], [0.0, 11.53, 0.0], [0.0, 0.0, 28.0]], "added": ["N 2.88 0.10 10.48", "N 8.65 5.66 10.48", "N 5.76 8.65 10.47", "N 11.53 8.65 10.47"], "others": ["Ag 1.42 10.15 10.39", "Ag 10.10 7.15 10.39", "Ag 4.34 10.15 10.39", "Ag 7.19 7.14 10.39", "Ag 7.11 4.16 10.21", "Ag 1.34 1.61 10.21", "Ag 4.43 1.60 10.21", "Ag 10.19 4.16 10.21", "Ag 4.24 7.14 10.19", "Ag 10.01 10.16 10.19", "Ag 7.28 10.16 10.19", "Ag 1.52 7.14 10.19", "Ag 7.24 1.41 10.12", "Ag 10.06 1.41 10.12", "Ag 1.48 4.36 10.12", "Ag 4.29 4.36 10.12", "Ag 8.65 8.61 8.17", "Ag 2.88 8.68 8.17", "Ag 2.88 0.02 8.15", "Ag 8.65 5.75 8.15", "Ag 11.53 8.65 8.13", "Ag 5.76 8.65 8.13", "Ag 0.02 11.52 8.13", "Ag 5.78 5.77 8.13", "Ag 5.75 11.52 8.13", "Ag 11.51 5.77 8.13", "Ag 8.65 11.52 8.12", "Ag 2.88 5.78 8.12", "Ag 5.77 2.88 8.12", "Ag 0.00 2.88 8.12", "Ag 8.65 2.88 8.09", "Ag 2.88 2.89 8.09"]}, "run_times": ["r²SCAN+rVV10 relaxation of the starting surface in our DFT code, with other functionals' single points (80 atoms): 1,541 s on 16 vCPUs (AMD EPYC).", "r²SCAN+rVV10 relaxations of a gas in our DFT code, with other functionals' single points, 5 runs (1 to 4 atoms): 29 to 352 s each on 8 vCPUs (AMD EPYC, Intel Xeon).", "relaxations with the treatment undone, on the learned potential PET-MAD-S (1.6): 24 s on 32 vCPUs (Intel Xeon Platinum 8259CL).", "r²SCAN+rVV10 relaxations of the surfaces that products leave behind, in our DFT code, with other functionals' single points, 2 runs (79 to 83 atoms): 731 to 2,849 s each on 32 vCPUs (AMD EPYC, Intel Xeon 6975P-C).", "basin hopping on the learned potentials PET-MAD-XS and PET-MAD-S (1.6), 2 runs (84 atoms): 665 to 984 s each on 16 vCPUs (AMD EPYC, Intel Xeon).", "random changes to structures, with no calculation: 6 s on 4 vCPUs (AMD EPYC).", "relaxations with a learned potential, and not DFT, 3 runs (84 atoms): 1 to 24 s each on one shared H100.", "r²SCAN+rVV10 relaxations of a coverage's candidates in our DFT code, with other functionals' single points (84 atoms): 4,339 s on 32 vCPUs (Intel Xeon 6975P-C)."]}